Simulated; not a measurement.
{"formula": "Y3MnS6", "space_group": "Cmc2_1", "property": "band gap and magnetic moments under pressure", "method": {"name": "r²SCAN, from cells of slightly less and more volume with the shape and atoms relaxed, at 0 K", "program": "dft", "known_error": "In our tests of r²SCAN on nine mostly stiff crystals without moments, the gap's dE/d ln V was on average 1.0 eV from the measured one and its dE/dP 7 meV per GPa, though a soft crystal's error per GPa can be many times that, and those tests say nothing of a magnet's slopes."}, "notes": ["The remaining notes are on the crystal's structure and ground state.", "r²SCAN can choose the wrong magnetic order, or give one to a crystal that really has none."], "caution": "Some of these results are doubtful; see the notes after them.", "structure": {"cell": {"a": 10.475, "b": 13.359, "c": 6.549}, "sites": [["Y", "4a", 0, 0.0983, 0], ["Y", "8b", 0.1809, 0.4024, 0.0779], ["Mn", "4a", 0, 0.2979, 0.6122], ["S", "4a", 0, 0.2786, 0.2604], ["S", "4a", 0, 0.4611, 0.7644], ["S", "8b", 0.1636, 0.0278, 0.2889], ["S", "8b", 0.1623, 0.233, 0.7971]], "relaxed_in": "r²SCAN", "starting_structure": "a calculated one from the Alexandria database"}, "values": {"gap_slope_with_pressure_meV_per_GPa": -9.0, "gap_slope_with_log_volume_eV": 0.61, "least_direct_gap_slope_with_log_volume_eV": 0.71, "log_moment_slope_with_log_volume": 0.22, "hydrostatic_bulk_modulus_GPa": 67.4}, "ground_state": {"method": "r²SCAN", "program": "dft", "energy_above_hull_meV_per_atom": 83, "band_gap_eV": 0.2, "magnetic_order": "antiferromagnetic"}, "notes_on_the_results": {"notes": ["With 1% less and more volume (steps of 0.01 in ln V), and the shape and atoms relaxed, in the same magnetic order, the pressure changes by +0.69 and −0.66 GPa, which is a bulk modulus of 67.4 GPa. Each 1% of volume changes a by 0.29%, b by 0.41% and c by 0.29%.", "The r²SCAN gap changes by −6 meV when squeezed and by +6 meV when stretched, so dE/d ln V is 0.61 eV and dE/dP is −9.0 meV per GPa.", "The least direct gap changes by −7 meV when squeezed and by +7 meV when stretched, so its dE/d ln V is 0.71 eV and its dE/dP is −10.5 meV per GPa.", "The integral of the spin density's size, which is 0.46 μB per atom, changes by −0.22% when squeezed and by +0.22% when stretched, so d ln m/d ln V is 0.22.", "A slope of under 1 eV in the volume is within the method's error, so even its sign is unsure.", "The remaining notes are on the crystal's structure and ground state.", "Calculated moments can open a gap as narrow as this crystal's in one that is really a metal, as r²SCAN's do in TaSe₂, though a real gap may also be wider."]}, "run_times": {"this_property": ["r²SCAN relaxation in a fixed cell, 9 runs (40 atoms, 48 k-points, spin-polarised): from 2.2 min (1 step) to 5.9 min (7 steps) on 16 vCPUs (AMD EPYC), summing to 40 min.", "r²SCAN single point with band energies, 3 runs (40 atoms, 48 k-points, bands at 106 k-points, spin-polarised): 3.4 to 5.0 min each on 16 vCPUs (AMD EPYC), summing to 12 min.", "Together these used 14 vCPU-hours."]}}